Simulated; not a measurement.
{"material": "amorphous SiO₂/largely crystalline HfO₂ with an oxide layer of 50% Gd and 50% Nb", "family": "dipole layers between amorphous silica and largely crystalline hafnia", "design": {"dopant": "Nb", "codopant": "Gd", "share": 50}, "added_cations_1e14_per_cm2": {"Gd": 3.63, "Nb": 3.63}, "method": "Learned potentials made this structure. NEP89 quenched the two films, and PET-MAD relaxed them, and then, with every mass set to 25 u, melted the middle of the stack at 5000 K, held it at 3200 K for 4.5 ps, cooled it to 1400 K in 9 ps and then to 100 K, and relaxed it. r²SCAN in VASP at 420 eV (PAW, Γ point, dipole correction) then relaxed it for up to 12 steps, towards 0.12 eV/Å. Atoms tagged 0 stayed where the potentials put them, and those tagged 2 moved as one body. A threshold shift is the vacuum step of a blank, which is the same stack with a layer of HfO₂, less this stack's. The learned potential is poor for open 4f shells, so it melted Y in place of Gd, and only the DFT relaxation tells the two apart. There Gd is trivalent, with its 4f electrons held in the core, so their levels are left out of the gap. Our DFT code has no PAW file of Eu, Gd or Yb with 4f in the core, so VASP calculated these cells. The undoped ones are our DFT code's.", "check_against_measurements": "This method missed its check: for six elements, differences between mean shifts were 0.32 V off, where 0.25 was allowed and predicting no change gives 0.44. That supports a large change's direction, and not its size. The other quantities are unchecked. Measured with Gd alone, in other stacks: about −0.35 V from a cap of unknown dose, though +0.11 V without the gate's silicon overlayer (Caraveo-Frescas et al., Applied Physics Letters, 2012). No measured shift was compared for Nb.", "limits": "There is no silicon channel, gate metal or fixed charge, and the layer was put at the interface by hand. The potentials have no explicit long-range electrostatics. PET-MAD's energies favour large dipoles more than r²SCAN's do, so it probably exaggerates differences between layers. The slab's free faces can set its gap. The melt's height is fixed by an assumed volume for each oxide, which the added thickness mostly repeats.", "note": "This is one small glass. Its step scatters from glass to glass by 0.6 to 1.2 V, depending on the layer, so only the mean of many is a prediction. A state's shares are of its weight inside VASP's PAW spheres, and another division would give other shares.", "zero_of_the_shifts": "The blank only adds HfO₂ to HfO₂, which should shift nothing, yet its vacuum step lies 0.26 ± 0.05 V from that of the stack with no layer, for an unknown cause. So the zero of these shifts is unsure by about that much, and those from the blank were mostly more negative than the measured ones. This layer's mean shift is negative from the blank and positive from the stack with no layer, so the calculation doesn't show which way it moves a threshold.", "threshold_shift_of_all_cells_V": {"mean": -0.213, "standard_error": 0.074, "cells": 127, "mean_from_the_stack_with_no_layer": 0.05}, "r2SCAN": {"vacuum_step_hafnia_less_silica_eV": -0.79, "slab_gap_eV": 2.965, "highest_filled_state_shares": {"Si": 0.0, "O": 0.92, "Hf": 0.04, "Gd": 0.03, "Nb": 0.01}, "lowest_empty_state_shares": {"Si": 0.02, "O": 0.17, "Hf": 0.0, "Gd": 0.0, "Nb": 0.81}, "threshold_shift_V": -0.606, "largest_force_left_eV_per_angstrom": 0.783, "dopants": {"Gd": {"effective_coordination_number": 5.71, "oxygen_bond_angstrom": 2.318, "share_of_its_oxygens_on_Si": 0.29, "share_of_its_oxygens_on_Hf": 0.75}, "Nb": {"effective_coordination_number": 4.11, "oxygen_bond_angstrom": 1.906, "share_of_its_oxygens_on_Si": 0.24, "share_of_its_oxygens_on_Hf": 0.65}}, "Si_O_Si_bridges": 42, "oxygens_on_one_Si": 12, "O_O_bonds": 0}, "structure_from_the_learned_potentials": {"cell_angstrom": [10.5, 10.5, 29.0], "elements": "Si O O Si O O O O O O O O O O Si O O O O Si O Si O Si O O O Si O O Si O Si Si O O O O O Si O O Si Si Si Si Si O O O O O O Si Si O O O Si Si Si Si O O O O O O Si Si O O O O Hf O O Hf Hf O O Hf O O O O O Hf Hf O O Hf Hf O O Hf O O O O O Hf O O O Hf Hf Hf O O Hf O O O Hf O O O O O O O O Hf O Hf Hf Hf Hf O O O O O O O O Hf Hf Hf Hf O O O O O Gd O O O Nb Nb O Gd Nb O O O O O O O O Nb Gd O Gd O", "tags": "100111110011010010000000101011011001100100010100000110010011110011111001221221222221111112221121211121212221121212221122112211212111221212221111111111111111111111111111", "positions_angstrom": [[6.242, 5.952, 9.513], [6.033, 1.217, 6.181], [3.886, 8.082, 8.497], [0.803, 7.275, 14.185], [3.588, 3.305, 12.207], [9.84, 7.793, 10.663], [10.081, 0.51, 9.736], [6.464, 4.581, 10.356], [4.447, 2.524, 7.907], [1.002, 2.716, 5.144], [5.554, 2.136, 10.555], [8.023, 2.934, 11.97], [8.086, 0.843, 7.866], [1.729, 7.699, 9.765], [3.244, 1.565, 8.437], [6.092, 9.52, 7.713], [8.666, 5.703, 11.738], [9.304, 9.105, 7.915], [6.905, 5.936, 5.909], [1.547, 9.244, 5.748], [5.449, 5.414, 8.16], [9.769, 4.477, 8.376], [0.288, 3.91, 7.276], [2.596, 6.413, 5.871], [6.532, 0.078, 12.218], [10.462, 9.365, 5.468], [7.799, 9.879, 10.0], [6.982, 0.121, 6.883], [4.49, 5.764, 15.249], [5.705, 6.315, 13.064], [2.14, 1.703, 5.759], [7.693, 6.683, 9.502], [5.759, 7.486, 11.947], [4.805, 9.402, 8.684], [7.857, 9.764, 5.815], [8.751, 3.337, 9.089], [1.163, 7.264, 12.561], [8.753, 5.523, 7.686], [1.642, 5.239, 5.273], [4.016, 2.142, 11.205], [5.622, 3.816, 6.008], [9.032, 7.354, 5.852], [8.516, 5.862, 6.122], [7.751, 9.679, 11.611], [4.952, 2.414, 6.357], [0.0, 0.264, 11.316], [9.152, 8.893, 6.28], [4.192, 6.049, 5.851], [2.104, 0.169, 5.207], [2.278, 7.878, 5.166], [9.487, 4.816, 5.261], [2.96, 1.998, 9.956], [1.119, 9.602, 11.384], [5.515, 5.344, 6.524], [2.284, 7.912, 8.248], [5.179, 9.68, 10.206], [2.138, 6.531, 7.426], [2.01, 1.713, 7.395], [8.882, 10.324, 8.893], [0.886, 8.026, 11.121], [9.079, 6.382, 10.38], [5.766, 6.606, 14.691], [3.814, 0.082, 8.275], [1.738, 9.137, 7.351], [10.223, 5.429, 9.614], [9.178, 10.209, 12.142], [5.337, 6.863, 10.508], [3.951, 0.722, 12.049], [5.039, 10.086, 11.763], [0.465, 4.179, 5.686], [3.65, 2.209, 5.409], [4.7, 8.638, 12.421], [7.281, 9.865, 23.79], [2.033, 2.854, 23.807], [8.801, 1.988, 16.215], [2.033, 9.859, 23.795], [4.476, 6.351, 23.856], [2.111, 4.543, 19.612], [5.906, 2.854, 22.316], [9.72, 2.858, 23.853], [7.28, 2.862, 23.783], [0.66, 9.86, 22.323], [9.722, 6.362, 23.847], [7.544, 7.314, 17.707], [0.582, 8.446, 17.449], [1.736, 0.465, 17.735], [5.913, 2.764, 20.129], [2.093, 2.403, 16.944], [9.56, 3.589, 18.893], [2.033, 6.362, 23.806], [4.477, 2.849, 23.851], [0.662, 2.861, 22.332], [5.891, 4.722, 19.549], [6.059, 9.619, 20.256], [10.046, 4.609, 22.038], [4.275, 8.356, 19.794], [2.069, 8.107, 21.844], [7.823, 9.743, 18.634], [0.736, 9.848, 20.178], [9.517, 0.04, 16.477], [7.317, 8.109, 21.838], [0.408, 4.972, 15.794], [10.044, 8.11, 22.032], [3.901, 5.276, 19.452], [2.072, 4.612, 21.85], [8.575, 8.11, 23.42], [3.325, 1.102, 23.429], [6.796, 0.991, 19.428], [9.219, 7.609, 19.743], [7.319, 4.617, 21.834], [0.722, 7.987, 19.363], [4.476, 9.852, 23.854], [8.939, 4.097, 15.678], [9.722, 9.86, 23.846], [8.572, 1.109, 23.418], [7.316, 1.11, 21.832], [2.665, 7.598, 18.896], [0.859, 6.091, 20.155], [10.045, 1.113, 22.034], [4.789, 1.103, 22.032], [5.733, 5.235, 17.647], [3.975, 2.579, 16.267], [4.794, 4.606, 22.041], [3.325, 8.101, 23.429], [8.459, 1.933, 18.712], [7.77, 5.35, 17.007], [8.572, 4.609, 23.421], [2.109, 0.824, 19.716], [5.907, 9.855, 22.321], [0.11, 4.173, 13.69], [0.016, 2.738, 17.227], [3.581, 10.162, 19.903], [2.069, 1.114, 21.844], [4.793, 8.103, 22.038], [9.401, 1.822, 14.391], [7.282, 6.361, 23.8], [1.475, 1.039, 15.335], [0.663, 6.36, 22.329], [5.912, 6.356, 22.326], [3.328, 4.603, 23.434], [0.661, 2.302, 13.798], [9.929, 6.488, 14.622], [2.748, 2.6, 18.948], [5.044, 8.219, 18.019], [0.797, 8.842, 14.692], [7.858, 4.662, 19.045], [3.753, 6.294, 17.284], [5.764, 2.921, 14.4], [7.082, 0.75, 15.635], [0.612, 1.574, 11.978], [7.309, 2.964, 10.372], [7.527, 8.08, 19.484], [5.705, 0.815, 17.8], [3.854, 3.953, 14.217], [0.687, 9.924, 16.267], [7.255, 8.159, 11.938], [6.019, 6.721, 20.183], [0.548, 3.068, 20.151], [1.812, 6.423, 15.177], [5.744, 8.117, 15.179], [1.97, 4.716, 17.537], [9.816, 5.276, 17.614], [7.08, 3.17, 16.856], [5.815, 2.109, 16.062], [6.559, 9.299, 16.756], [7.139, 5.847, 15.113], [8.497, 4.7, 13.525], [1.866, 3.528, 15.192]]}, "structure_after_r2SCAN": {"cell_angstrom": [10.5, 10.5, 29.0], "elements": "Si O O Si O O O O O O O O O O Si O O O O Si O Si O Si O O O Si O O Si O Si Si O O O O O Si O O Si Si Si Si Si O O O O O O Si Si O O O Si Si Si Si O O O O O O Si Si O O O O Hf O O Hf Hf O O Hf O O O O O Hf Hf O O Hf Hf O O Hf O O O O O Hf O O O Hf Hf Hf O O Hf O O O Hf O O O O O O O O Hf O Hf Hf Hf Hf O O O O O O O O Hf Hf Hf Hf O O O O O Gd O O O Nb Nb O Gd Nb O O O O O O O O Nb Gd O Gd O", "tags": "100111110011010010000000101011011001100100010100000110010011110011111001221221222221111112221121211121212221121212221122112211212111221212221111111111111111111111111111", "positions_angstrom": [[6.272, 5.777, 9.556], [6.033, 1.217, 6.181], [3.886, 8.082, 8.497], [1.644, 7.11, 14.035], [3.419, 2.927, 12.384], [9.858, 7.618, 10.823], [10.131, 0.464, 9.712], [6.44, 4.333, 10.279], [4.447, 2.524, 7.907], [1.002, 2.716, 5.144], [5.478, 1.958, 10.609], [8.129, 2.547, 11.707], [8.086, 0.843, 7.866], [1.671, 7.689, 9.704], [3.244, 1.565, 8.437], [6.092, 9.52, 7.713], [8.773, 5.41, 11.872], [9.304, 9.105, 7.915], [6.905, 5.936, 5.909], [1.547, 9.244, 5.748], [5.449, 5.414, 8.16], [9.769, 4.477, 8.376], [0.288, 3.91, 7.276], [2.596, 6.413, 5.871], [6.495, -0.037, 12.291], [10.462, 9.365, 5.468], [7.788, 10.031, 10.023], [6.982, 0.121, 6.883], [5.357, 5.804, 15.325], [6.082, 6.168, 13.034], [2.14, 1.703, 5.759], [7.742, 6.464, 9.656], [5.912, 7.354, 11.938], [4.805, 9.402, 8.684], [7.857, 9.764, 5.815], [8.725, 3.303, 8.971], [1.495, 7.151, 12.391], [8.753, 5.523, 7.686], [1.642, 5.239, 5.273], [3.957, 1.914, 11.236], [5.622, 3.816, 6.008], [9.032, 7.354, 5.852], [8.516, 5.862, 6.122], [7.776, 9.69, 11.631], [4.952, 2.414, 6.357], [0.046, 0.251, 11.307], [9.152, 8.893, 6.28], [4.192, 6.049, 5.851], [2.104, 0.169, 5.207], [2.278, 7.878, 5.166], [9.487, 4.816, 5.261], [2.927, 1.934, 9.962], [1.092, 9.528, 11.393], [5.515, 5.344, 6.524], [2.284, 7.912, 8.248], [5.213, 9.561, 10.211], [2.138, 6.531, 7.426], [2.01, 1.713, 7.395], [8.906, 10.327, 8.894], [0.924, 7.952, 11.108], [9.123, 6.187, 10.547], [6.614, 6.507, 14.587], [3.814, 0.082, 8.275], [1.738, 9.137, 7.351], [10.248, 5.317, 9.665], [9.208, 10.229, 12.138], [5.372, 6.682, 10.556], [3.866, 0.46, 12.018], [5.039, 9.898, 11.785], [0.465, 4.179, 5.686], [3.65, 2.209, 5.409], [4.79, 8.434, 12.445], [8.219, 9.674, 23.6], [2.971, 2.662, 23.618], [9.618, 1.859, 16.112], [2.971, 9.667, 23.606], [5.415, 6.159, 23.667], [3.028, 4.313, 19.437], [6.844, 2.663, 22.126], [10.659, 2.666, 23.664], [8.219, 2.67, 23.594], [1.598, 9.668, 22.134], [10.66, 6.17, 23.658], [8.462, 7.179, 17.458], [1.456, 8.331, 17.318], [2.526, 0.324, 17.517], [6.861, 2.562, 19.968], [2.912, 2.253, 16.715], [10.494, 3.472, 18.712], [2.971, 6.17, 23.616], [5.415, 2.657, 23.662], [1.601, 2.669, 22.143], [6.839, 4.51, 19.446], [6.946, 9.504, 20.084], [10.984, 4.417, 21.848], [5.204, 8.361, 19.629], [3.007, 7.915, 21.654], [8.808, 9.601, 18.537], [1.644, 9.637, 20.002], [10.211, -0.181, 16.212], [8.256, 7.917, 21.649], [1.161, 4.847, 15.622], [10.982, 7.919, 21.842], [4.834, 4.964, 19.335], [3.01, 4.42, 21.661], [9.514, 7.918, 23.231], [4.263, 0.91, 23.239], [7.733, 0.834, 19.201], [10.126, 7.346, 19.547], [8.257, 4.425, 21.645], [1.623, 7.782, 19.198], [5.414, 9.66, 23.664], [9.759, 3.979, 15.595], [10.66, 9.668, 23.657], [9.51, 0.918, 23.228], [8.254, 0.918, 21.642], [3.605, 7.478, 18.837], [1.791, 5.881, 19.971], [10.983, 0.921, 21.844], [5.727, 0.911, 21.843], [6.684, 5.065, 17.562], [4.736, 2.322, 15.938], [5.733, 4.414, 21.851], [4.263, 7.909, 23.24], [9.361, 1.826, 18.438], [8.63, 5.228, 16.845], [9.511, 4.417, 23.231], [2.906, 0.694, 19.502], [6.845, 9.663, 22.132], [0.734, 4.109, 13.547], [0.871, 2.614, 17.045], [4.45, 10.126, 19.612], [3.007, 0.922, 21.654], [5.731, 7.911, 21.849], [10.214, 1.854, 14.274], [8.22, 6.169, 23.61], [2.165, 0.948, 15.117], [1.601, 6.168, 22.139], [6.85, 6.164, 22.137], [4.266, 4.411, 23.244], [1.502, 2.317, 13.539], [10.86, 6.538, 14.891], [3.621, 2.408, 18.682], [6.048, 8.126, 17.899], [1.921, 8.654, 14.566], [8.765, 4.462, 18.858], [4.76, 6.162, 17.36], [6.533, 3.194, 14.12], [7.868, 0.73, 15.197], [0.76, 1.549, 11.849], [7.292, 2.684, 10.17], [8.429, 7.892, 19.285], [6.772, 0.661, 17.54], [4.389, 4.295, 13.993], [1.484, 9.792, 16.069], [7.35, 8.127, 11.818], [6.934, 6.513, 20.017], [1.481, 2.831, 19.968], [2.769, 5.998, 14.494], [6.764, 8.052, 14.891], [2.841, 4.605, 17.404], [10.692, 5.143, 17.483], [7.864, 3.027, 16.585], [6.588, 2.071, 15.634], [7.669, 9.243, 16.475], [7.94, 5.641, 14.913], [8.958, 4.038, 13.437], [2.609, 3.44, 15.044]]}, "run_times": ["melt and quench of 2 cells with the learned potential PET-MAD, 64 runs (168 atoms): 2,176 to 6,065 s each on 4 vCPUs (AMD EPYC, Intel Xeon).", "r²SCAN relaxation in VASP, 128 runs (168 atoms): 936 to 8,833 s each on 16 vCPUs (AMD EPYC, Intel Xeon).", "HSE06 single point in VASP, 4 runs (168 atoms): 1,689 to 2,091 s each on 16 vCPUs (AMD EPYC)."]}